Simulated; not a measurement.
{"step": "Rh(hfac)(CO)2* → Rh(CO)2* + hfac*", "covered_by": "CH3*, 10 in the cell, or 5.6 a nm²", "abbreviations": {"hfac": "hexafluoroacetylacetonate, C5HO2F6"}, "face": "Rh(211)", "about": "Part of a network of reactions for the thermal atomic layer deposition of Rh on itself. The slab was cut from the crystal at rev-vdW-DF2's lattice (a = 3.811 Å), and is 8.4 Å thick, with its lowest 50% of atoms held. It has (111) terraces three atoms wide, between (100) steps. In rev-vdW-DF2's tests of this slab with Cl, CO and an adatom, a finer k-mesh than the energies' moved an energy of adsorption by up to 0.02 eV (1.3%), a wider cell (where the site was the same) by 0.006 eV (0.4%), and more held layers by 0.03 eV (1.7%), where the percentages are of those energies' mean size. The clean slab has no moment in rev-vdW-DF2, but r²SCAN+rVV10 has a magnetic state that is 2 meV an atom lower, which isn't used.", "method": "Plane-wave PAW DFT in our DFT code. rev-vdW-DF2 made the structures and vibrations, from starts that learned potentials proposed, and r²SCAN+rVV10, optB88-vdW and RPBE are single points on those structures. optB88-vdW is close kin to rev-vdW-DF2, so their agreement shows little. RPBE has no dispersion, so it binds large fragments too weakly, to the slab and to each other. A star marks what is adsorbed. Energies are electronic, with no zero-point energy unless they say so. PET-MAD ran with D3 dispersion. The slab is Rh120, with its lowest 60 atoms held, in a cell of 1.78 nm² by 27.5 Å, with a dipole correction. Its k-mesh is 2×2 shifted for structures and 2×2 shifted for energies, which are extrapolated from a Gaussian smearing of 0.2 eV. Each energy had a search for lower electronic states. rev-vdW-DF2's also tested for a magnet, and the other methods have spin only where it found one. In a bond or a structure the slab's atoms are marked (s) and the layer's (l), and z is from the slab's highest atom under the layer alone. Atoms count as bonded within 1.22 times the sum of their covalent radii plus 0.1 Å, and hollows of different stacking aren't told apart. Wavenumbers are with the slab held still, so by the reduced mass the stretch of a bond to one of its atoms is too low, by up to about half where that atom is much the lighter. The layer is held still too, so the stretch of a heavy atom's bond to one of its light atoms can be several times too low. The layer's copies are spectators, and whatever the equation names is added to them. Every structure has that same count, which stay whole on the slab but are arranged anew, and its energy is taken against the layer alone, as its own search arranged it, which needn't be the lowest way. What is added can squeeze the spectators into the rest of a small cell, which can cost more than on a wide face at this coverage. Only a metal atom that is added, bare or in a complex, may bond to spectators, and not if one of its ligands is their like. Any other bond to one counts as another species, and so as another step. Whether such a layer would form, or last at a process's temperature, isn't tested here. Each reactant and product is at its lowest found, in a cell of its own with the whole layer. But Rh(hfac)(CO)2* was sought by landing the free molecule, so a lower form may lie behind a barrier. A path may pass through such a form, and the values still count from the given one.", "the_layer_alone_in_rev-vdW-DF2": {"copies_by_their_bonds": {"C to 1 Rh": 6, "C to 2 Rh; H to 1 Rh": 4}}, "search": "The learned potential PET-MAD began 32 scans, tried tops in 128 further arrangements of the spectators, and refined the lowest. DFT tried 1 of its lowest paths, and a lower one may exist. Moves between sites, of the spectators too, are taken to be faster than the step.", "known_errors": ["Against 15 barriers of small molecules on Ru, Rh, Ir and NiAl, derived from measurements (three are those of functionals that match molecular beams, one of them RPBE), the mean absolute error was 0.41 eV (46% of the mean size) in rev-vdW-DF2, 0.50 (55%) in r²SCAN+rVV10, 0.35 (39%) in optB88-vdW and 0.16 (18%) in RPBE. On average rev-vdW-DF2 put the 7 from the gas 0.56 eV (77%) too low, the 5 splittings on the surface 0.29 eV (31%) too low and the 3 recombinations 0.28 eV (22%) too high. In rev-vdW-DF2, 29 differences between them of over 0.2 eV (0.87 on average) were 58% off, and 86% had the right sign. So rev-vdW-DF2 missed our pass mark (0.2 eV and 25%, with differences under 50% off and 85% right in sign). RPBE met it. Trends between faces are barely tested. No measured case had a halogen, a precursor or a large ligand, or was on Mo or a silicide.", "In all 26 whole reactions that were checked against tabulated enthalpies (of metal halides, carbonyls and RuO₄), all four methods put the way from the gaseous precursor to the film too far uphill, by a mean 1.6 to 1.9 eV a molecule (47% to 57% of the mean size). Their spread doesn't show this error, and how it's shared among the steps is unknown.", "That check is of clean faces. Among spectators only two values were checked, water's binding among O on Ru and CO's barrier to burning among O on Rh (with 0.44 of a layer, against the measured 0.5), and the mean absolute error was 0.18 eV (20% of the mean size) in rev-vdW-DF2, 0.33 (37%) in r²SCAN+rVV10, 0.18 (21%) in optB88-vdW and 0.27 (30%) in RPBE. These are too few for a pass.", "A lower arrangement may exist. A fragment that is no step's reactant has seldom had such a start.", "Of 161 random states and tops on covered faces, a search twice as long from another seed found one lower by over 0.1 eV for 29 (18%), by 1.12 eV at most, and only a higher one for 25. It found one for 1 of the 2 that had none.", "In 14 random cases with no spin in the narrower cells, VASP's r²SCAN+rVV10 gave the saddles' heights over their two ends within 0.008 eV of this program's on average (1.0% of their mean size), and 0.04 eV at worst."], "outcome": "On the lowest proposed path DFT couldn't converge this step's saddle, so the barrier is only an estimate, which may be too high or too low. The top is no stationary point: DFT relaxed it with its reacting coordinates held where PET-MAD's path was highest, and with springs on any other bond within the adsorbate that was about to part. ", "top_above_the_reactants_eV": {"clean": {"rev-vdW-DF2": 0.55, "r²SCAN+rVV10": 0.56, "optB88-vdW": 0.59, "RPBE": 0.53}}, "top_above_the_free_molecule_eV": {"clean": {"rev-vdW-DF2": -3.49, "r²SCAN+rVV10": -4.24, "optB88-vdW": -3.49, "RPBE": -0.97}}, "entrance": "PET-MAD pressed the molecule through the layer onto the slab and lifted it off in several ways, and DFT relaxed only the highest point of the lowest one or two, with the height of its centre held and springs that keep its bonds from stretching far, which can raise it. A point whose layer then moved by over 0.8 Å is passed over, so the easiest way in may be lower. It lay 4.1 Å from the slab, and at -0.34 eV against the free molecule in rev-vdW-DF2. So no clear barrier over the gas was seen, but the potential may hide one further in. The layer moved by up to 0.6 Å in that relaxation, so a point further in may lie higher.", "in_rev-vdW-DF2": {"apart": {"Rh(hfac)(CO)2*": "Rh to 5 Rh; C to 1 Rh (×3); C to 2 Rh"}, "at_the_top": {"bonds_to_the_slab_Å": {"Rh1–Rh(s)": [2.58, 2.62, 2.62, 2.72, 2.81], "C2–Rh(s)": [2.05, 2.13], "C4–Rh(s)": [2.02], "O6–Rh(s)": [2.18], "C10–Rh(s)": [2.06], "O11–Rh(s)": [2.1, 2.15]}, "own_bonds_Å": {"Rh1–C2": 1.97, "C2–O3": 1.22, "Rh1–C4": 1.98, "C4–O5": 1.18, "O6–C7": 1.27, "C7–C8": 1.41, "C8–C10": 1.48, "C10–O11": 1.36, "C10–C12": 1.53, "C12–F13": 1.36, "C12–F14": 1.36, "C12–F15": 1.35, "C7–C16": 1.54, "C16–F17": 1.35, "C16–F18": 1.35, "C16–F19": 1.35}, "bader_charge_e": -1.45, "bader_charges_e": {"Rh1": 0.25, "C2": 0.68, "O3": -1.1, "C4": 0.82, "O5": -1.09, "O6": -1.06, "C7": 0.8, "C8": -0.1, "C10": 0.52, "O11": -0.96, "C12": 1.74, "F13": -0.61, "F14": -0.64, "F15": -0.64, "C16": 1.75, "F17": -0.63, "F18": -0.63, "F19": -0.61}, "work_function_eV": {"the_layer_alone": 4.57, "with_it": 5.07}, "wavenumbers_cm-1": "29i 50 53 59 68 70 79 101 114 123 132 136 157 164 176 204 213 223 234 265 289 324 338 342 346 374 384 407 435 442 451 487 491 504 551 563 609 666 686 739 772 811 893 986 1054 1072 1081 1098 1119 1163 1206 1222 1392 1441 1559 1794 3085", "to_the_nearest_spectators_Å": ["F14–H(l) 2.28", "O3–H(l) 2.30", "O11–H(l) 2.36"]}}, "notes": ["In RPBE the reactant lies above the free molecule at this structure, so barriers and rates from that state mean little there."], "run_times": ["a search for a fragment's layers with the learned potential PET-MAD (240 atoms): 11,881 s on 16 vCPUs (Intel Xeon).", "anneals by molecular dynamics, and relaxations with a learned potential, and not DFT (160 atoms): 40 s on one shared H100.", "relaxations with a learned potential, and not DFT (160 atoms): 2 s on one shared H100.", "rev-vdW-DF2 relaxation of a slab in our DFT code, 4 runs (160 atoms): 486 to 2,025 s each on 16 vCPUs (AMD EPYC, Intel Xeon).", "rev-vdW-DF2 single point on a slab in our DFT code, with a search for lower electronic states, 4 runs (160 to 179 atoms): 374 to 1,081 s each on 16 vCPUs (AMD EPYC, Intel Xeon).", "a search for a fragment's poses with the learned potential PET-MAD (139 atoms): 3,197 s on 16 vCPUs (Intel Xeon).", "a search for a step's saddles with the learned potential PET-MAD, 2 runs (139 to 179 atoms): 2,907 to 5,810 s each on 16 vCPUs (AMD EPYC, Intel Xeon).", "a search for a fragment's poses among spectators with the learned potential PET-MAD (179 atoms): 2,241 s on 16 vCPUs (AMD EPYC).", "rev-vdW-DF2 search for a saddle and its ends in our DFT code, with the learned potential PET-MAD choosing the steps (179 atoms): 11,052 s on 16 vCPUs (AMD EPYC).", "r²SCAN+rVV10 single point on a slab in our DFT code, with a search for lower electronic states, 2 runs (160 to 179 atoms): 283 to 592 s each on 16 vCPUs (AMD EPYC, Intel Xeon).", "optB88-vdW single point on a slab in our DFT code, with a search for lower electronic states, 2 runs (160 to 179 atoms): 97 to 420 s each on 16 vCPUs (AMD EPYC, Intel Xeon).", "RPBE single point on a slab in our DFT code, with a search for lower electronic states, 2 runs (160 to 179 atoms): 133 to 394 s each on 16 vCPUs (AMD EPYC, Intel Xeon).", "rev-vdW-DF2 force constants of an adsorbate by finite differences in our DFT code, 4 runs (179 atoms): 1,091 to 2,612 s each on 16 vCPUs (AMD EPYC, Intel Xeon)."]}